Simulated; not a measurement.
{"formula": "TiMoZn2", "space_group": "P4/mmm", "property": "orbital make-up of the electronic states", "method": {"name": "r²SCAN, with Löwdin's projections of the states", "program": "our DFT code", "known_error": "In our tests on 61 crystals, our DFT code and VASP agreed within 0.05 eV on a centre and 1 point on a share nine times in ten, but another choice of orbitals often changes a share by 10 to 60% of itself, and typically moves a centre by 0.1 eV, or by 0.3 for an early metal's d and 0.7 for a metal's p."}, "notes": ["Our DFT code projects the states on free atoms' orbitals, made orthogonal by Löwdin's method, and our own script averages over energy, so counts and shares are approximate.", "A shell's centre is the mean energy of the middle 80% of its filled states, over all its element's atoms, and its marks are the means around their 10% and 90% points. Its count includes its share of the bonds, so a formally empty shell has one too.", "In our tests against measurement (in arXiv:1505.05245 and arXiv:2007.11150), r²SCAN put the d states of Zn and Cd 1.6 to 3.2 eV too high.", "Energies are from the Fermi level, and states are counted down to −17 eV. A shell may have gaps between its marks, so its centre is a mean and needn't be a level. Weight in a distant band can pull a mark far out, and the centre too.", "Densities of states are of both spins, and are converged to about 5%, except beside narrow peaks and in dips. Those at the Fermi level are averaged over about 0.1 eV, so beside a steep edge they take in its tail.", "The rest of the states lies in shells that aren't named, such as most elements' outer s, or in no orbital, as between the atoms. Most metals' empty p shells aren't projected on, so their neighbours' counts and shares take in part of that weight."], "values": {"filled_shells": {"Ti 3d": {"electrons_per_atom": 3.0, "centre_eV": -1.66, "lower_mark_eV": -4.5, "upper_mark_eV": -0.3}, "Mo 4d": {"electrons_per_atom": 5.9, "centre_eV": -1.84, "lower_mark_eV": -4.5, "upper_mark_eV": -0.6}, "Zn 3d": {"electrons_per_atom": 9.9, "centre_eV": -7.25, "lower_mark_eV": -7.7, "upper_mark_eV": -6.8}}, "states_at_the_fermi_level_per_eV_per_atom": 0.51, "mean_states_per_eV_per_atom_in_ranges_from_the_fermi_level": {"−1.5 to 0 eV": 0.83, "−0.3 to 0 eV": 0.73, "0 to 0.3 eV": 0.43, "0 to 1.5 eV": 0.47}, "shares_at_the_fermi_level_percent": {"Ti 3d": 45, "Mo 4d": 32, "Zn 3d": 1, "the rest": 22}, "states_at_the_fermi_level_per_eV_per_atom_of_its_element": {"Ti 3d": 0.92, "Mo 4d": 0.65, "Zn 3d": 0.013}}, "structure": {"cell": {"a": 3.749, "c": 4.159}, "sites": [["Ti", "1a", 0, 0, 0], ["Mo", "1c", 0.5, 0.5, 0], ["Zn", "2e", 0, 0.5, 0.5]], "relaxed_in": "r²SCAN", "starting_structure": "a calculated one from the Alexandria database"}, "ground_state": {"method": "r²SCAN", "program": "our DFT code", "energy_above_hull_meV_per_atom": 82, "magnetic_order": "none"}, "notes_on_the_results": {"notes": ["Within 1.5 eV of the Fermi level the density of states, per eV and atom and averaged over about 0.1 eV, is highest (1.01) at −1.20 eV. It stays above half of that from −2.68 to +0.03 eV, which reaches beyond those 1.5 eV. Within 1.5 eV of the Fermi level it is lowest (0.32) at +0.85 eV."]}, "run_times": {"this_property": ["Our DFT code, r²SCAN single point with density of states (4 atoms, 900 k-points, 5,184-point k-mesh for the density of states): 27 s on 4 vCPUs (Intel Xeon)."]}}